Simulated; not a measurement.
{"formula": "BiCu2O2(AsO4)", "space_group": "Pnma", "property": "magnetic ground state among collinear orders", "method": {"name": "r²SCAN+U (U = 3 eV on Cu)", "program": "dft", "known_error": "It can choose the wrong order, or give one to a crystal that really has none, and on three antiferromagnets of divalent Cu in our tests, r²SCAN with a U made the strongest coupling 1.3 to 1.9 times the measured one. Its competing phases and elements may have used one too. Put on one zero, their energies agreed within 0.13 meV per atom in nine of ten, but about one magnetic run in fifty ended in another state."}, "notes": ["The moments are spins alone, and a site's is that within a sphere whose radius is about 0.4 of its atom's shortest bond.", "A label such as Cu1 counts that element's sites, in the structure's order.", "The values with spin–orbit coupling rest on a further run, with no atom moved and the spins started along c. All the others leave it out.", "In our tests on ten oxides and oxychlorides of divalent Cu, the gap in r²SCAN with a U missed measured ones by 0.4 eV on average, and was from 1.0 too narrow to 0.4 too wide.", "Where Cu is beyond divalent, the gap and the moments can be false: r²SCAN with a U gave both to LaCuO₃, whose films are paramagnetic metals (Wang et al., arXiv:2504.07369, 2025)."], "caution": "Some of these results are doubtful; see the notes after them.", "structure": {"cell": {"a": 12.244, "b": 5.27, "c": 7.701}, "sites": [["Bi", "4c", 0.0567, 0.25, 0.1466], ["Cu", "4c", 0.1307, 0.25, 0.7209], ["Cu", "4c", 0.3041, 0.25, 0.4585], ["As", "4c", 0.373, 0.25, 0.9796], ["O", "4c", 0.3771, 0.25, 0.7629], ["O", "4c", 0.4974, 0.25, 0.0676], ["O", "8d", 0.0885, 0.502, 0.8913], ["O", "8d", 0.1997, 0.0053, 0.5587]], "relaxed_in": "r²SCAN+U (U = 3 eV on Cu)", "starting_structure": "a calculated one from the Materials Project"}, "values": {"magnetic_order": "antiferromagnetic", "kind_of_order_is_decided_in_this_method": true, "net_moment_μB_per_formula_unit": 0.0, "site_moments_μB": {"Cu1": [0.69, -0.69], "Cu2": [0.68, -0.68], "O3": [0.14, -0.14, 0.0]}, "with_spin_orbit": {"sizes_of_spin_moments_μB": {"Cu": 0.69}}, "without_it_on_the_same_k_points": {"sizes_of_spin_moments_μB": {"Cu": 0.69}}, "list_of_orders": [{"order": "the ground state's order (spins opposed in all of the Cu1–Cu2 pairs at 2.92 Å, half at 3.31 Å, all at 4.71 Å, none at 6.05 Å and half at 6.10 Å)", "energy_meV_per_magnetic_atom": -24}, {"order": "spins opposed in all of the Cu1–Cu2 pairs at 2.92 Å, half at 3.31 Å, all at 4.71 Å, all at 6.05 Å and half at 6.10 Å", "energy_meV_per_magnetic_atom": -24}, {"order": "spins opposed in all of the Cu1–Cu2 pairs at 2.92 Å, half at 3.31 Å, none at 4.71 Å, all at 6.05 Å and half at 6.10 Å", "energy_meV_per_magnetic_atom": -20}, {"order": "spins opposed in none of the Cu1–Cu2 pairs at 2.92 Å, half at 3.31 Å, all at 4.71 Å, all at 6.05 Å and half at 6.10 Å", "energy_meV_per_magnetic_atom": -20}, {"order": "parallel spins", "energy_meV_per_magnetic_atom": 0}]}, "ground_state": {"method": "r²SCAN+U", "program": "dft", "energy_above_hull_meV_per_atom": 6}, "notes_on_the_results": {"notes": ["By their coarse meshes of k-points, the list's energies can be several meV off.", "Spins are opposed in all of the Cu1–Cu2 pairs at 2.93 Å and in half at 3.31 Å. The spins form alternating (011) layers, 1.3 to 1.8 Å apart.", "This is the lowest state found from 53 collinear starts. The list's distances and energies, per Cu, are from rougher runs with fewer k-points, on the structure relaxed from parallel spins. With the two compared states relaxed and with the full k-points, this state lies 26 meV per Cu below parallel spins. The list leaves out further states, from −20 up.", "In its magnetic order, a distortion shifts atoms by up to 0.01 Å, which is averaged out in the structure that is given.", "The electrons with a U may settle in several states, and this is the lowest that a search found in this cell."]}}